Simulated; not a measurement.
{"material": "P6₃/mmc Ti(0001) on R-3m As(0001)", "family": "joints between two conductors", "design": {"substrate": "As", "film": "Ti", "fit": 1}, "method": "One abrupt interface between two stoichiometric slabs in vacuum, at 0 K, with the film strained to the substrate. Indices are on the axes of each space group's standard setting. Each crystal was relaxed beforehand in r²SCAN+rVV10 in VASP. The learned potential PET-MAD ranked its faces and endings, and with D3 chose the arrangement, and but for magnetic metals and some other magnets set the film's thinning and inner displacements and each slab's far face, which DFT holds as they are. r²SCAN+rVV10 in our DFT code (PAW, 480 eV, dipole correction) relaxed up to 6 Å on each side of the interface, and the same atoms of each slab alone, for up to three pairs of endings. The values are those of the pair with the highest work of separation less the cost of its two cuts, which is the potential's less what the bare slabs gain in DFT.", "check_against_measurements": {"summary": "The works were compared with published values for 30 pairs. The 6 pairs of solid elements, whose values rest on estimated surface energies, were 0.27 J/m² off (root mean square), but the 24 of a metal on a carbide, nitride or boride, mostly measured as liquid drops and then raised by 28% (the median by which the solid metals' calculated surface energies exceed their liquids' measured surface tensions), were 1.3 J/m² too high on average, and their differences hardly beat predicting none (1.15 against 1.26 J/m²). The work functions of 41 faces, nearly all of elements, were 0.31 eV off, and 0.11 eV too low on average. Works between other compounds, and the distance, are unchecked. About a fifth of the library was added after this comparison: most of its magnets, ordered alloys and semimetals, every crystal of over 24 atoms, and those with Pr, Nd or a noble gas.", "properties": {"work of separation": {"bar": "missed, with an error in a change of 1.18 J/m², against a bar of 0.45 and 1.44 for predicting no change", "least_change_taken_as_resolved": "1.45 J/m²"}, "contact potential": {"bar": "missed, with an error in a change of 0.41 eV, against a bar of 0.30 and 0.82 for predicting no change", "least_change_taken_as_resolved": "0.45 eV"}}}, "warnings": ["Nothing tests how far the two crystals would react in time, or whether this interface could be grown. Other faces, endings or oxygen contents can give very different values."], "caution": "Some of these results are doubtful; see the notes after them.", "substrate": {"formula": "As", "space_group": "R-3m", "lattice_lengths_A": [3.765, 3.765, 10.711], "face": "(0001)", "cells_in_the_ending": 1, "outer_planes_before_relaxing": "As, As at 1.3 Å", "bare_work_function_eV": 4.43}, "film": {"formula": "Ti", "space_group": "P6_3/mmc", "lattice_lengths_A": [2.93, 2.93, 4.638], "face": "(0001)", "cells_in_the_ending": 1, "outer_planes_before_relaxing": "Ti, Ti at 2.3 Å", "note": "The lattice lengths are the unstrained crystal's, and the bare levels the strained film's.", "bare_work_function_eV": 4.82}, "fit": "7 cells of Ti(0001) on 4 of As(0001), with [1-540] along [1-210], in 49.1 Å² and 67 atoms; the film is strained by −2.9% and −2.9% in the plane and +1.8% along its normal", "values": {"work_of_separation_J_per_m2": 2.86, "shortest_distance_across_A": 2.47, "contact_potential_eV": 0.39}, "standard_errors": {}, "definitions": {"work_of_separation_J_per_m2": "The energy to part the interface into two relaxed slabs, with the film still strained.", "shortest_distance_across_A": "The shortest distance between an atom of the substrate and one of the film.", "contact_potential_eV": "The film's work function less the substrate's, on the bare faces that join."}, "search": ["the learned potential PET-MAD, with D3's dispersion, relaxed 32 placings, and has a work of separation of 2.37 J/m² for this one", "As ends, before relaxing and in one cell of its face, in As, As at 1.3 Å", "Ti ends, before relaxing and in one cell of its face, in Ti, Ti at 2.3 Å"], "other_endings": [], "bonding": "shortest distance across 2.47 Å (Ti–As, the film's atom first); contacts within 1.17 times their covalent radii and 0.7 Å of both atoms' shortest: Ti–As 44.8 per nm² at 2.47–3.04 Å", "structure": {"cell_A": [[7.531, 0.0, 0.0], [-3.765, 6.522, 0.0], [0.0, 0.0, 38.4]], "symbols": "As As As As As As As As As As As As As As As As As As As As As As As As As As As As As As As As Ti Ti Ti Ti Ti Ti Ti Ti Ti Ti Ti Ti Ti Ti Ti Ti Ti Ti Ti Ti Ti Ti Ti Ti Ti Ti Ti Ti Ti Ti Ti Ti Ti Ti Ti", "substrate_atoms": 32, "positions_from_the_learned_potential_A": [[3.77, 0.0, 7.58], [1.89, 1.09, 8.87], [0.0, 2.17, 11.17], [3.77, 0.0, 12.45], [1.88, 1.09, 14.74], [-0.01, 2.08, 16.07], [3.78, 0.11, 18.0], [1.88, 1.03, 19.31], [1.89, 3.26, 7.58], [0.0, 4.35, 8.87], [-1.88, 5.44, 11.17], [1.88, 3.26, 12.45], [-0.0, 4.35, 14.74], [-1.73, 5.49, 16.14], [1.86, 3.22, 17.98], [-0.12, 4.55, 19.34], [0.0, 0.0, 7.58], [5.65, 1.09, 8.87], [3.77, 2.17, 11.17], [7.53, 0.0, 12.45], [5.65, 1.09, 14.74], [3.7, 2.22, 16.0], [-3.73, 6.52, 17.88], [6.29, 0.71, 19.83], [-1.88, 3.26, 7.58], [3.77, 4.35, 8.87], [1.88, 5.44, 11.17], [5.65, 3.26, 12.45], [3.77, 4.35, 14.74], [1.9, 5.4, 16.0], [5.67, 3.17, 18.22], [3.72, 4.15, 19.36], [2.95, 2.29, 30.82], [3.49, 0.74, 28.61], [2.95, 2.3, 26.22], [3.38, 0.72, 23.89], [3.03, 2.34, 21.47], [0.8, 4.15, 30.82], [1.34, 2.6, 28.61], [0.8, 4.16, 26.22], [1.4, 2.63, 23.93], [0.87, 4.11, 21.63], [0.26, 1.36, 30.82], [-2.97, 6.33, 28.61], [0.26, 1.36, 26.22], [-2.99, 6.35, 23.91], [0.39, 1.44, 21.65], [-1.35, 6.02, 30.82], [-0.81, 4.46, 28.61], [-1.35, 6.02, 26.22], [-0.83, 4.44, 23.74], [-1.43, 5.93, 21.49], [5.64, 3.22, 30.82], [6.18, 1.67, 28.61], [5.64, 3.23, 26.22], [6.18, 1.71, 23.78], [5.7, 3.1, 20.89], [5.1, 0.43, 30.82], [1.87, 5.4, 28.61], [5.1, 0.43, 26.22], [1.88, 5.38, 23.93], [4.91, 0.39, 21.77], [3.49, 5.08, 30.82], [4.03, 3.53, 28.61], [3.49, 5.09, 26.22], [4.09, 3.51, 23.72], [3.49, 5.24, 21.61]], "relaxed_positions_A": [[3.77, 0.0, 7.58], [1.89, 1.09, 8.87], [0.0, 2.17, 11.17], [3.77, 0.0, 12.45], [1.88, 1.09, 14.74], [0.01, 2.19, 16.01], [3.94, 1.02, 19.69], [1.34, 1.57, 19.92], [1.89, 3.26, 7.58], [0.0, 4.35, 8.87], [-1.88, 5.44, 11.17], [1.88, 3.26, 12.45], [0.0, 4.35, 14.74], [-1.87, 5.43, 16.0], [2.31, 3.79, 19.62], [-0.18, 4.63, 19.5], [0.0, 0.0, 7.58], [5.65, 1.09, 8.87], [3.77, 2.17, 11.17], [7.53, 0.0, 12.45], [5.65, 1.09, 14.74], [3.75, 2.18, 16.05], [-3.6, 6.55, 17.87], [6.42, 0.38, 20.06], [-1.88, 3.26, 7.58], [3.77, 4.35, 8.87], [1.88, 5.44, 11.17], [5.65, 3.26, 12.45], [3.77, 4.35, 14.74], [1.95, 5.47, 16.13], [5.75, 2.94, 18.5], [4.76, 4.89, 19.53], [2.87, 2.02, 31.14], [3.41, 0.47, 28.92], [2.87, 2.03, 26.53], [3.33, 0.42, 24.19], [2.95, 2.02, 21.92], [0.72, 3.89, 31.14], [1.26, 2.33, 28.92], [0.72, 3.89, 26.53], [1.31, 2.39, 24.28], [0.76, 3.79, 21.82], [0.18, 1.09, 31.14], [-3.05, 6.06, 28.92], [0.18, 1.1, 26.53], [-3.04, 6.04, 24.19], [0.19, 1.17, 22.11], [-1.43, 5.75, 31.14], [-0.89, 4.2, 28.92], [-1.43, 5.76, 26.53], [-0.92, 4.15, 23.94], [-1.4, 5.8, 21.62], [5.56, 2.95, 31.14], [6.1, 1.4, 28.92], [5.56, 2.96, 26.53], [6.02, 1.46, 24.13], [5.68, 2.84, 21.15], [5.02, 0.16, 31.14], [1.8, 5.13, 28.92], [5.02, 0.16, 26.53], [1.85, 5.11, 24.16], [4.92, 0.12, 21.99], [3.41, 4.82, 31.14], [3.95, 3.27, 28.92], [3.41, 4.82, 26.53], [4.02, 3.28, 24.05], [3.44, 4.87, 21.78]], "largest_force_eV_per_A": 0.027}, "notes_on_the_results": {"warnings": ["As has few states at its Fermi level, which its faces, strain or doping can therefore move, and it's calculated without spin–orbit coupling.", "The joined cell has rearranged, moving an atom of As in As by 1.7 Å, and another search could end elsewhere."]}, "run_times": ["structure search with the learned potential PET-MAD and D3 (67 atoms): 151 s on 16 vCPUs (AMD EPYC).", "r²SCAN+rVV10 relaxation of a slab in our DFT code, 3 runs (32 to 67 atoms): 46 to 464 s each on 16 vCPUs (AMD EPYC).", "r²SCAN+rVV10 single point of a slab in our DFT code (67 atoms): 255 s on 60 vCPUs (Intel Xeon).", "r²SCAN+rVV10 single point of a slab in our DFT code, 2 runs (32 to 35 atoms): 106 to 125 s each on 16 vCPUs (AMD EPYC)."]}